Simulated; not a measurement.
{"formula": "Zr2MnIr3Si4", "space_group": "P-4m2", "property": "orbital make-up of the electronic states", "method": {"name": "r²SCAN, with Löwdin's projections of the states", "program": "our DFT code", "known_error": "In our tests on 61 crystals, our DFT code and VASP agreed within 0.05 eV on a centre and 1 point on a share nine times in ten, but another choice of orbitals often changes a share by 10 to 60% of itself, and typically moves a centre by 0.1 eV, or by 0.3 for an early metal's d and 0.7 for a metal's p."}, "notes": ["Our DFT code projects the states on free atoms' orbitals, made orthogonal by Löwdin's method, and our own script averages over energy, so counts and shares are approximate.", "A shell's centre is the mean energy of the middle 80% of its filled states, over all its element's atoms, and its marks are the means around their 10% and 90% points. Its count includes its share of the bonds, so a formally empty shell has one too.", "Energies are from the Fermi level, and states are counted down to −12 eV, or −17 for Zr 4d and Si 3p. A shell may have gaps between its marks, so its centre is a mean and needn't be a level. Weight in a distant band can pull a mark far out, and the centre too.", "Densities of states are of both spins, and are converged to about 5%, except beside narrow peaks and in dips. Those at the Fermi level are averaged over about 0.1 eV, so beside a steep edge they take in its tail.", "The rest of the states lies in shells that aren't named, such as most elements' outer s, or in no orbital, as between the atoms. Most metals' empty p shells aren't projected on, so their neighbours' counts and shares take in part of that weight.", "These states are calculated without spin–orbit coupling, which would split Ir 5d.", "The remaining notes are on the crystal's structure and ground state.", "r²SCAN can give a metal moments that are too large, or that the real one lacks, and can choose the wrong order."], "caution": "The crystal's structure or ground state is in some doubt; see the notes after the results.", "structure": {"cell": {"a": 3.861, "c": 10.484}, "sites": [["Zr", "2g", 0, 0.5, 0.234], ["Mn", "1a", 0, 0, 0], ["Ir", "1b", 0.5, 0.5, 0], ["Ir", "2g", 0, 0.5, 0.6345], ["Si", "1c", 0.5, 0.5, 0.5], ["Si", "1d", 0, 0, 0.5], ["Si", "2g", 0, 0.5, 0.8575]], "relaxed_in": "r²SCAN", "starting_structure": "a calculated one from the Alexandria database"}, "values": {"filled_shells": {"Zr 4d": {"electrons_per_atom": 3.0, "centre_eV": -2.44, "lower_mark_eV": -6.6, "upper_mark_eV": -0.3}, "Mn 3d": {"electrons_per_atom": 5.7, "centre_eV": -2.83, "lower_mark_eV": -5.1, "upper_mark_eV": -1.0}, "Ir 5d": {"electrons_per_atom": 8.1, "centre_eV": -3.65, "lower_mark_eV": -6.1, "upper_mark_eV": -1.4}, "Si 3p": {"electrons_per_atom": 2.9, "centre_eV": -4.29, "lower_mark_eV": -7.6, "upper_mark_eV": -0.9}}, "states_at_the_fermi_level_per_eV_per_atom": 0.36, "mean_states_per_eV_per_atom_in_ranges_from_the_fermi_level": {"−1.5 to 0 eV": 0.59, "−0.3 to 0 eV": 0.47, "0 to 0.3 eV": 0.35, "0 to 1.5 eV": 0.46}, "shares_at_the_fermi_level_percent": {"Zr 4d": 34, "Ir 5d": 23, "Si 3p": 22, "Mn 3d": 10, "the rest": 12}, "states_at_the_fermi_level_per_eV_per_atom_of_its_element": {"Zr 4d": 0.6, "Mn 3d": 0.34, "Ir 5d": 0.27, "Si 3p": 0.2}}, "ground_state": {"method": "r²SCAN", "program": "our DFT code", "energy_above_hull_meV_per_atom": 54, "magnetic_order": "antiferromagnetic"}, "notes_on_the_results": {"notes": ["Within 1.5 eV of the Fermi level the density of states, per eV and atom and averaged over about 0.1 eV, is highest (0.66) at −0.35 eV. Within 1.5 eV of the Fermi level it is lowest (0.32) at +0.65 eV.", "The remaining notes are on the crystal's structure and ground state.", "In its magnetic order, a distortion strains the crystal by up to 0.4% and shifts atoms by up to 0.01 Å, which is averaged out in the structure that is given."]}, "run_times": {"this_property": ["Our DFT code, r²SCAN single point with density of states (20 atoms, 180 k-points, 1,071-point k-mesh for the density of states, spin-polarised): 2.1 min on 16 vCPUs (AMD EPYC)."]}}